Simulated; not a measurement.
{"step": "SiHI2* → SiHI* + I*", "face": "ScSi(010)", "about": "Part of a network of reactions for the thermal atomic layer deposition of ScSi on itself. The slab was cut from the crystal at rev-vdW-DF2's lattice (a = 3.975, b = 9.870, c = 3.658 Å), and is 7.6 Å thick, with its lowest 50% of atoms held and Sc and Si outermost. In rev-vdW-DF2 it had the lowest surface energy of 26 endings of 9 low-index faces that aren't polar, each in its smallest cell, at chemical potentials midway between those of the film's equilibria with its two neighbouring solids. In rev-vdW-DF2's tests of this slab with Cl, CO and an adatom, a finer k-mesh than the energies' moved an energy of adsorption by up to 0.01 eV (0.6%), a wider cell (where the site was the same) by 0.007 eV (0.3%), and more held layers by 0.02 eV (1.1%), where the percentages are of those energies' mean size. Its low work function can bring the program's warning of density in the vacuum, but 7.5 Å more vacuum moved the energies of HN(CH₃)₂, CH₃ and Br by at most 0.001 eV (0.1% of their binding).", "method": "Plane-wave PAW DFT in our DFT code. rev-vdW-DF2 made the structures and vibrations, from starts that learned potentials proposed, and r²SCAN+rVV10, optB88-vdW and RPBE are single points on those structures. optB88-vdW is close kin to rev-vdW-DF2, so their agreement shows little, and RPBE has no dispersion, so it binds large fragments too weakly. A star marks what is adsorbed. Each fragment is alone in its cell on a clean face, where a film that grows is crowded and rough. Energies are electronic, with no zero-point energy unless they say so. The slab is Sc32Si32, with its lowest 32 atoms held, in a cell of 1.16 nm² by 25 Å, with a dipole correction. Its k-mesh is 2×2 shifted for structures and 3×3 for energies, which are extrapolated from a Gaussian smearing of 0.2 eV. Each energy had a search for lower electronic states. rev-vdW-DF2's also tested for a magnet, and the other methods have spin only where it found one. Wavenumbers are with the slab held still, so by the reduced mass the stretch of a bond to one of its atoms is too low, by up to about half where that atom is much the lighter. Reactants and products are each at their lowest found, and apart, from runs that aren't among those timed here. Atoms count as bonded within 1.22 times the sum of their covalent radii plus 0.1 Å, and hollows of different stacking aren't told apart.", "search": "The learned potential PET-MAD began 18 scans and 40 guesses with the bonds half made, and refined the lowest, which it also tried at 24 other places. Another learned potential climbed from 32 copies of the lowest tops. DFT tried 4 of the lowest paths, and a lower one may exist. Moves between sites and conformers are taken to be faster than the step. One calculator jumped between all these structures, which is the likely cause of any warning on its trajectory's energy.", "known_errors": ["Against 15 barriers of small molecules on Ru, Rh, Ir and NiAl, derived from measurements (three are those of functionals that match molecular beams, one of them RPBE), the mean absolute error was 0.41 eV (46% of the mean size) in rev-vdW-DF2, 0.50 (55%) in r²SCAN+rVV10, 0.35 (39%) in optB88-vdW and 0.16 (18%) in RPBE. On average rev-vdW-DF2 put the 7 from the gas 0.56 eV (77%) too low, the 5 splittings on the surface 0.29 eV (31%) too low and the 3 recombinations 0.28 eV (22%) too high. In rev-vdW-DF2, 29 differences between them of over 0.2 eV (0.87 on average) were 58% off, and 86% had the right sign. So rev-vdW-DF2 missed our pass mark (0.2 eV and 25%, with differences under 50% off and 85% right in sign). RPBE met it. Trends between faces are barely tested. No measured case had a halogen, a precursor or a large ligand, or was on Mo or a silicide.", "A random 162 steps were searched again on PET-MAD alone, about three times as hard and from another seed. In rev-vdW-DF2 its top was over 0.1 eV lower (about 14% of a typical barrier) in 24, and that much higher in 11. Only 10 of the lower ones were converged saddles that lead to the products, and those were at most 0.5 eV lower.", "As a test of the program alone, VASP made r²SCAN+rVV10 single points on the same structures for 1099 steps of smaller fragments without spin. Its barriers differed from our DFT code's by a mean 0.004 eV (0.6% of their mean size), and by at most 0.03."], "outcome": "The top is a saddle that was converged on DFT's forces, with a negative curvature along its mode. DFT relaxations from its two sides gave the structures before and after it. Those could stop at 0.05 eV/Å, so either may be a shelf and no true minimum.", "top_above_the_reactants_eV": {"rev-vdW-DF2": 0.01, "r²SCAN+rVV10": 0.01, "optB88-vdW": 0.0, "RPBE": 0.02, "range": "0.02 eV, of values near zero (0.01 eV without RPBE)"}, "rates": {"about": "By transition-state theory, at kT/h over the highest in free energy of the top and the two sides, with no tunnelling, diffusion or count of equivalent paths. Where two fragments meet, a constant is per site, and is to be multiplied by both coverages. The adsorbate's atoms vibrate harmonically on a rigid slab, with imaginary modes and those under 50 cm⁻¹ raised to that, which understates the entropy of what is loosely bound.", "°C": [200, 300, 400], "forward": {"rev-vdW-DF2_zero_point_change_to_the_top_eV": -0.01, "rev-vdW-DF2_prefactor_over_the_top_at_300_°C_per_s": "1.8e+12", "log10_rate_constant_per_s": {"rev-vdW-DF2": [12.2, 12.2, 12.3], "r²SCAN+rVV10": [12.2, 12.2, 12.2], "optB88-vdW": [12.3, 12.3, 12.3], "RPBE": [12.1, 12.2, 12.2], "range": [0.2, 0.1, 0.1], "range_without_RPBE": [0.1, 0.1, 0.1]}}}, "in_rev-vdW-DF2": {"apart": {"SiHI2*": "I to 1 Sc; Si to 1 Sc; I to 2 Sc", "I*": "I to 2 Sc"}, "along_the_path": {"before": {"eV_against_the_top_on_the_structures_mesh": 0.0, "parting_I1–Si2_Å": 2.85, "bonded": "I to 2 Sc; Si to 1 Sc; I to 1 Sc"}, "top": {"eV_against_the_top_on_the_structures_mesh": 0.0, "parting_I1–Si2_Å": 2.98, "bonded": "I to 2 Sc; Si to 1 Sc; I to 1 Sc"}, "after": {"eV_against_the_top_on_the_structures_mesh": -1.98, "parting_I1–Si2_Å": 4.53, "bonded": "I to 2 Sc (×2); Si to 4 Sc and 1 Si"}}, "at_the_top": {"bonds_to_the_slab_Å": {"I1–Sc(s)": [2.99, 3.11], "Si2–Sc(s)": [2.69], "I4–Sc(s)": [2.96]}, "own_bonds_Å": {"I1–Si2": 2.98, "Si2–H3": 1.52, "Si2–I4": 2.69}, "bader_charge_e": -1.1, "bader_charges_e": {"I1": -0.59, "Si2": 0.67, "H3": -0.65, "I4": -0.54}, "work_function_eV": {"clean": 2.93, "with_it": 3.78}, "d_band_centre_of_the_bonded_atoms_when_clean_eV": 1.38, "largest_move_of_a_slab_atom_Å": 0.13, "wavenumbers_cm-1": "8 28 37 61 80 90 110 180 198 547 591 2000", "structure_Å": "I1 0.00 0.00 2.59; Si2 -1.40 2.62 2.39; H3 -0.96 2.74 3.84; I4 -3.75 1.46 3.02; Sc(s) -1.22 -1.41 0.11; Sc(s) 1.15 1.20 0.11; Sc(s) -1.70 3.91 0.06; Sc(s) -4.19 1.25 0.11"}}, "notes": ["SiHI* has no energy, as it relaxed to SiH* + I*.", "Past the top further bonds part, to give SiH* + 2 I*, so the path doesn't end at the equation's products, and any backward rate follows only from detailed balance."], "doubts": ["Some of these results are doubtful; see the notes after them."], "notes_on_the_results": {"doubts": ["On a rigid slab the saddle has no imaginary mode, so its lowest one is left out of the rates."]}, "run_times": ["a search for a fragment's poses with the learned potential PET-MAD (68 atoms): 1,090 s on 16 vCPUs (Intel Xeon).", "a search for a step's saddles with the learned potential PET-MAD (68 atoms): 461 s on 16 vCPUs (Intel Xeon).", "rev-vdW-DF2 search for a saddle and its ends in our DFT code, with the learned potential PET-MAD choosing the steps, 2 runs (68 atoms): 442 to 706 s each on 16 vCPUs (AMD EPYC).", "rev-vdW-DF2 relaxation of a slab in our DFT code (64 atoms): 66 s on 16 vCPUs (Intel Xeon).", "rev-vdW-DF2 single point on a slab in our DFT code, with a search for lower electronic states, 3 runs (64 to 68 atoms): 26 to 242 s each on 16 vCPUs (AMD EPYC, Intel Xeon).", "r²SCAN+rVV10 single point on a slab in our DFT code, with a search for lower electronic states, 2 runs (64 to 68 atoms): 99 to 214 s each on 16 vCPUs (AMD EPYC, Intel Xeon).", "optB88-vdW single point on a slab in our DFT code, with a search for lower electronic states, 2 runs (64 to 68 atoms): 34 to 49 s each on 16 vCPUs (AMD EPYC).", "RPBE single point on a slab in our DFT code, with a search for lower electronic states, 2 runs (64 to 68 atoms): 34 to 48 s each on 16 vCPUs (AMD EPYC, Intel Xeon).", "searches for saddles and their ends with a learned potential, and not DFT (68 atoms): 29 s on one shared H100.", "rev-vdW-DF2 force constants of an adsorbate by finite differences in our DFT code (68 atoms): 275 s on 16 vCPUs (AMD EPYC)."]}